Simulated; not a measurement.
{"formula": "K2CuNbS4", "space_group": "Fddd", "property": "effective masses", "method": {"name": "r²SCAN+rVV10 without spin–orbit coupling or phonons, as the bare bands' conductivity masses, averaged over each edge's carriers at 300 K", "program": "The DFT code and BoltzTraP2 26.3.1", "known_error": "In our tests against HSE06 with spin–orbit coupling, r²SCAN's mean masses were 8% off for the electrons of 12 semiconductors and 13% off for the holes of nine, which were mostly too light."}, "notes": ["A carrier's mass is the harmonic mean over directions.", "The distance to the next band is the least at one k-point, among the states within 0.1 eV of the edge.", "Coordinates of k are in the reciprocal axes of the conventional cell.", "The remaining notes are on the crystal's structure and ground state.", "r²SCAN+rVV10 puts Cu's and Ag's filled d levels too high, so such a compound's gap is typically 0.6 to 1.1 eV too narrow, and can close."], "values": {"electron_mass_mₑ": 1.9, "electron_masses_by_direction_mₑ": {"along a": 1.1, "along b": 1.6, "along c": 15}, "electron_density_of_states_mass_mₑ": 3.3, "effective_density_of_conduction_states_at_300_K_per_cm3": 1.5e+20, "conduction_bottom_at": "near k = (0, 0, 0.72)", "distance_to_the_next_conduction_band_eV": 0.0, "hole_mass_mₑ": 2.5, "hole_masses_by_direction_mₑ": {"along a": 1.1, "along b": 4.0, "along c": 28}, "hole_density_of_states_mass_mₑ": 6.6, "effective_density_of_valence_states_at_300_K_per_cm3": 4.2e+20, "valence_top_at": "near k = (0.47, 0, 0)", "distance_to_the_next_valence_band_eV": 0.0}, "structure": {"origin_choice": 2, "cell": {"a": 5.525, "b": 12.969, "c": 22.868}, "sites": [["K", "16g", 0.125, 0.125, 0.446], ["Cu", "8a", 0.125, 0.125, 0.125], ["Nb", "8b", 0.125, 0.125, 0.625], ["S", "32h", 0.1196, 0.2732, 0.9313]], "relaxed_in": "r²SCAN+rVV10", "starting_structure": "a measured one from the Crystallography Open Database"}, "ground_state": {"method": "r²SCAN+rVV10", "program": "dft", "energy_above_hull_meV_per_atom": 0, "magnetic_order": "none"}, "run_times": {"this_property": ["r²SCAN+rVV10 single point with band energies, 5 runs (16 atoms, 20 k-points): from 8 s (bands at 42 k-points) to 24 s (bands at 320 k-points) on 16 vCPUs (AMD EPYC), summing to 94 s.", "r²SCAN+rVV10 single point with band energies (16 atoms, 20 k-points, bands at 2 k-points): 13 s on 4 vCPUs (AMD EPYC).", "BoltzTraP2, band interpolation and Boltzmann transport (16 atoms, 9 bands, 490 irreducible k-points): 4 s on 4 vCPUs (Intel Xeon).", "Together these used 26 vCPU-minutes."]}}